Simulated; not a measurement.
{"formula": "CuGaSe2", "space_group": "I-42d", "property": "sound speeds, the Debye temperature, and rough estimates of the thermal conductivity", "method": {"name": "Christoffel's equation for sound, starting from the crystal as relaxed in MS2", "program": "VASP 6.6.1", "run_in": "MS2", "by_quantity": ["Debye temperature, longitudinal speed of sound, transverse speed of sound: MS2, from the elastic constants"], "in_general": "The elastic constants, from strained cells in the ground state's own method, give the speeds and the Debye temperature. Cahill's model gives the conductivity of a glass, and Slack's formula a rough one for the crystal, with no scattering calculated and the anharmonicity guessed from Poisson's ratio. In our test on 51 measured crystals, with r²SCAN's elastic constants, Slack's was typically off by a factor of 2.6, either way. The ground state's own program gives the stresses. Our own scripts fit the elastic constants to them, and apply the published formulas."}, "values": {"longitudinal_sound_speed_of_a_polycrystal_in_km/s": 4.44, "shear_sound_speed_of_a_polycrystal_in_km/s": 2.35, "Debye_mean_of_the_sound_speeds_in_km/s": 2.6, "highest_sound_speed_in_any_direction_in_km/s": 4.74, "lowest_sound_speed_in_any_direction_in_km/s": 1.86, "acoustic_impedance_of_a_polycrystal_in_MRayl": 24.8, "Debye_temperature_from_the_elastic_constants_in_K": 278, "least_lattice_thermal_conductivity_at_300_K_by_Cahill's_model_in_W/(m_K)": 0.61, "lattice_thermal_conductivity_at_300_K_by_Slack's_formula_in_W/(m_K)": 3.4}, "structure": {"cell": {"a": 5.592, "c": 11.088}, "sites": [["Cu", "4a", 0, 0, 0], ["Ga", "4b", 0, 0, 0.5], ["Se", "8d", 0.2447, 0.25, 0.125]], "relaxed_in": "MS2", "starting_structure": "a measured one from the Crystallography Open Database"}, "notes_on_the_results": {"notes": ["Sound, from the elastic constants by VASP's MS2: in a polycrystal 4.44 km/s lengthwise and 2.35 in shear, from a bulk modulus of 69.1 GPa, a shear modulus of 30.8 GPa and a density of 5.58 g/cm³. Its acoustic impedance is 24.8 MRayl.", "The three waves' speeds in km/s are 4.12, 2.76 and 2.75 along a; 4.14, 2.75 and 2.75 along c. Over all directions they range from 1.86 to 4.74.", "Debye temperature: 278 K, from a mean speed of 2.60 km/s, which is over the single crystal's directions and weights the slowest waves most.", "Cahill's model gives 0.61 W/(m K) at 300 K for the conductivity that its lattice would have as a glass, which is roughly the least that it could have.", "Slack's formula gives 3.4 W/(m K) at 300 K, for 8 atoms in the primitive cell and a Grüneisen parameter of 1.81, which is only guessed from Poisson's ratio, 0.31. No scattering of phonons was calculated."]}, "run_times": {"this_calculation": ["The learned potential PET-OMat, finite-difference Hessian to precondition DFT's relaxation, 4 runs (8 atoms): 15 to 16 s each on 4 vCPUs (AMD EPYC), summing to 62 s.", "VASP, MS2 relaxation in a fixed cell for the elastic constants, 4 runs (8 atoms, 12×12×12 k-mesh, 3 steps): 12 to 43 min each on 32 vCPUs, summing to 87 min.", "Together these used 47 vCPU-hours."]}}